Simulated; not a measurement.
{"formula": "LiSr2(CN2)Br3", "space_group": "Fd-3m", "property": "phonon spectrum", "method": {"name": "harmonic phonons by finite displacements in r²SCAN", "program": "The DFT code for the forces and phonopy 4.13 for the interpolation, with our own scripts for the force constants and sums", "known_error": "In our tests of r²SCAN on insulators without moments, the highest optical frequency at Γ, without any longitudinal shift, was typically 1.3% from the measured one (91 crystals) and the entropy at 298 K 1.2% (62), with nine in ten within about 6 and 4%, but one soft polar mode was 30% too low."}, "notes": ["The force constants are from frozen waves at 2 distinct wavevectors, on a superlattice that is at least 14 Å across.", "The LO–TO splitting is from Born charges and ε∞ found by perturbation theory with r²SCAN.", "The sums over the modes are given whether or not the crystal survives to each temperature, and leave out anharmonicity and thermal expansion.", "An instability between the calculated wavevectors could be missed, as could a weak one to a uniform strain.", "The Debye temperature is that of a Debye spectrum with the same mean frequency, and can lie far from the usual one, which rests on the sound waves.", "The dispersion's lines are in the reciprocal axes of the conventional cell, and run from Γ up to the wave that doubles the primitive cell. A point with * is interpolated, which is least sure for the lowest branches, and can make a real mode imaginary. At ζ = 0 the longitudinal modes have their shift for that direction. Only the lowest and the highest modes are listed, and … stands for the rest.", "The remaining notes are on the crystal's structure and ground state.", "The gap in r²SCAN is typically 20 to 30% too narrow, by our tests."], "values": {"has_imaginary_modes": false, "highest_frequency_cm-1": 2144, "optical_frequencies_at_gamma_cm-1": [41, 41, 41, 51, 51, 52, 52, 52, 58, 58, 59, 59, 59, 65, 65, 65, 67, 67, 67, 79, 79, 79, 79, 79, 79, 83, 91, 91, 91, 92, 101, 101, 101, 102, 102, 105, 105, 105, 106, 106, 106, 106, 106, 111, 111, 111, 121, 121, 121, 123, 123, 123, 146, 148, 148, 148, 160, 160, 160, 167, 167, 167, 187, 208, 219, 219, 219, 228, 228, 228, 236, 236, 236, 253, 253, 258, 258, 267, 267, 267, 286, 289, 289, 290, 290, 290, 319, 319, 319, 673, 673, 673, 675, 675, 677, 677, 677, 1322, 1322, 1322, 1326, 2075, 2075, 2075, 2144], "frequencies_at_zone_boundary_cm-1": {"X": [33, 33, 39, 39, 47, 47, 50, 50, 54, 54, 56, 56, 63, 63, 64, 64, 67, 67, 68, 68, 73, 73, 79, 79, 80, 80, 81, 81, 84, 84, 88, 88, 92, 92, 93, 93, 102, 102, 103, 103, 106, 106, 107, 107, 107, 107, 114, 114, 117, 117, 120, 120, 124, 124, 128, 128, 145, 145, 153, 153, 174, 174, 188, 188, 199, 199, 206, 206, 214, 214, 226, 226, 237, 237, 241, 241, 243, 243, 253, 253, 269, 269, 273, 273, 281, 281, 308, 308, 312, 312, 321, 321, 674, 674, 674, 674, 676, 676, 677, 677, 1322, 1322, 1324, 1324, 2074, 2074, 2121, 2121]}, "dispersion_cm-1": {"(ζ, 0, 0)": {"ζ = 0": [0, 0, 0, 41, 41, 41, 51, 51, 52, 52, 52, 58, 58, 59, 59, 65, 65, 65, 67, 67, 67, 72, 79, 79, 79, 79, 79, 80, 83, 91, 91, 91, 93, "…", 1322, 1322, 1322, 1326, 2075, 2075, 2094, 2144], "ζ = 1/2*": [19, 19, 42, 42, 44, 49, 50, 52, 52, 54, 55, 55, 56, 56, 61, 64, 66, 66, 68, 68, 71, "…", 1322, 1326, 2074, 2074, 2102, 2138], "ζ = 1": [33, 33, 39, 39, 47, 47, 50, 50, 54, 54, 56, 56, 63, 63, 64, 64, 67, 67, 68, 68, 73, 73, 79, 79, 80, 80, 81, 81, 84, 84, "…", 677, 677, 1322, 1322, 1324, 1324, 2074, 2074, 2121, 2121]}, "(ζ, ζ, 0)": {"ζ = 0": [0, 0, 0, 41, 41, 41, 51, 51, 52, 52, 52, 58, 58, 59, 59, 65, 65, 65, 67, 67, 67, 72, 79, 79, 79, 79, 79, 80, 83, 91, 91, 91, 93, "…", 1322, 1322, 1322, 1326, 2075, 2075, 2094, 2144], "ζ = 1/2*": [29, 33, 44, 45, 47, 48, 51, 52, 53, 53, 54, 56, 56, 60, 61, "…", 1325, 2074, 2074, 2106, 2133], "ζ = 1": [33, 33, 39, 39, 47, 47, 50, 50, 54, 54, 56, 56, 63, 63, 64, 64, 67, 67, 68, 68, 73, 73, 79, 79, 80, 80, 81, 81, 84, 84, "…", 677, 677, 1322, 1322, 1324, 1324, 2074, 2074, 2121, 2121]}, "(ζ, ζ, ζ)": {"ζ = 0": [0, 0, 0, 41, 41, 41, 51, 51, 52, 52, 52, 58, 58, 59, 59, 65, 65, 65, 67, 67, 67, 72, 79, 79, 79, 79, 79, 80, 83, 91, 91, 91, 93, "…", 1322, 1322, 1322, 1326, 2075, 2075, 2094, 2144], "ζ = 1/4*": [20, 20, 36, 42, 46, 46, 51, 51, 51, 53, 53, 54, 54, 62, 62, 64, 65, 65, 66, 69, 69, 74, 76, 76, "…", 1323, 1326, 2075, 2075, 2099, 2140], "ζ = 1/2*": [34, 34, 42, 42, 44, 49, 53, 53, 54, 54, 57, 57, 58, 58, 58, 61, 66, 68, 68, 70, 70, 72, 74, 74, "…", 1324, 1325, 2074, 2074, 2105, 2135]}}, "density_of_states": {"bin_width_cm-1": 200, "percent_of_modes": [61, 24, 0, 7, 0, 0, 4, 0, 0, 0, 4]}, "mean_frequency_cm-1": 298, "mean_frequency_by_element_cm-1": {"Li": 195, "Sr": 113, "C": 866, "N": 573, "Br": 84}, "debye_temperature_of_the_mean_frequency_K": 573, "widest_gap_cm-1": 748, "branch_groups": [{"branches": 92, "range_cm-1": [0, 321], "kinetic_energy_percent": {"Br": 39, "Sr": 26, "N": 17, "Li": 13}}, {"branches": 8, "range_cm-1": [673, 680], "kinetic_energy_percent": {"C": 65, "N": 35}}, {"branches": 4, "range_cm-1": [1322, 1326], "kinetic_energy_percent": {"N": 100}}, {"branches": 2, "range_cm-1": [2074, 2075], "kinetic_energy_percent": {"C": 71, "N": 29}}, {"branches": 2, "range_cm-1": [2094, 2144], "kinetic_energy_percent": {"C": 70, "N": 30}}], "zero_point_energy_meV_per_atom": 55.5, "vibrational_free_energy_meV_per_atom": {"50 K": 55, "100 K": 50, "200 K": 29, "298 K": -2, "600 K": -134, "1000 K": -366}, "vibrational_entropy_J_per_K_mol_atoms": {"50 K": 5.4, "100 K": 13.7, "200 K": 25.7, "298 K": 33.8, "600 K": 49.3, "1000 K": 61.4}, "isochoric_heat_capacity_J_per_K_mol_atoms": {"50 K": 8.8, "100 K": 15.0, "200 K": 19.4, "298 K": 21.1, "600 K": 23.0, "1000 K": 24.0}, "isochoric_specific_heat_at_298_K_J_per_g_K": 0.411, "mean_on_site_force_constant_N_per_m": {"Li": 16, "Sr": 86, "C": 887, "N": 501, "Br": 38}, "rms_displacement_along_one_axis_at_298_K_Å": {"Li": 0.197, "Sr": 0.124, "C": 0.108, "N": 0.122, "Br": 0.144}, "rms_displacement_along_one_axis_at_0_K_Å": {"Li": 0.116, "Sr": 0.047, "C": 0.059, "N": 0.065, "Br": 0.054}}, "structure": {"origin_choice": 2, "cell": {"a": 14.632}, "sites": [["Li", "16c", 0, 0, 0], ["Sr", "32e", 0.2783, 0.2783, 0.2783], ["C", "16d", 0.5, 0.5, 0.5], ["N", "32e", 0.4517, 0.4517, 0.4517], ["Br", "48f", 0.3211, 0.125, 0.125]], "relaxed_in": "r²SCAN", "starting_structure": "a calculated one from the Materials Project"}, "ground_state": {"method": "r²SCAN", "program": "dft", "energy_above_hull_meV_per_atom": 0, "magnetic_order": "none"}, "notes_on_the_results": {"notes": ["The optical frequencies at Γ are without the shift of the longitudinal modes, which takes none above the highest.", "The zone's boundary is listed only where a wave doubles the cell. The softest mode there has 62% of its kinetic energy on Br and 31% on Sr, and moves the atoms mostly across the wavevector. Br moves furthest."]}, "run_times": {"this_property": ["r²SCAN single point (36 atoms, 16 k-points): 16 s on 4 vCPUs (AMD EPYC).", "r²SCAN single point, 19 runs: from 12 s (36 atoms, 16 k-points) to 30 s (72 atoms, 8 k-points) on 16 vCPUs (AMD EPYC), summing to 6.3 min.", "r²SCAN DFPT permittivity and Born charges with their ground state (36 atoms, 16 k-points, further k-points of its own for the field's response): 19 s on 16 vCPUs (AMD EPYC).", "phonopy, phonon spectrum and thermal properties from given force constants (36 atoms): 11 s on 4 vCPUs (Intel Xeon).", "phonopy, phonon density of states from given force constants (36 atoms): 3 s on 4 vCPUs (Intel Xeon).", "phonopy, phonon dispersion from given force constants (36 atoms): 3 s on 4 vCPUs (Intel Xeon).", "Together these used 1.8 vCPU-hours."]}}